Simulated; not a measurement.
{"material": "NbCr₂ on InAlP₂(110)", "family": "metallic compounds on III–V and II–VI semiconductors", "design": {"semiconductor": "InAlP2", "face": "(110)", "contact": "NbCr2"}, "name": "NbCr₂ on InAlP₂(110)", "semiconductor": "InAlP2", "semiconductor_face": "(110)", "contact": "NbCr2", "contact_structure": "relaxed from COD 1524739", "contact_space_group": "Fd-3m", "spin": "none, so any magnetic order is left out", "terminating_element": null, "segregated_element": null, "method": "Periodic cells of alternating semiconductor and contact, each with two interfaces and its own orientation of the contact, which takes the strain. The learned potential PET-MAD chose each cell's endings and arrangement. Our DFT code then relaxed all but the semiconductor's middle in r²SCAN (PAW, 480 eV). A barrier joins r²SCAN's Fermi level to the bulk's HSE06 band edges through the electrostatic potential in that middle, with spin–orbit coupling in the valence edge. It and the interface energy are means of the cell's two interfaces. The interface energy is against the bulk semiconductor and the strained contact, whose strain energy is the learned potential's, at the chemical potentials given, which are in the middle of any range that is left free, and against the pure element for any added atoms. That with no reservoir has each cell at the potentials that favour it least, of those that the two crystals allow with the difference between the two mixed elements held as given. A relaxation has settled once its forces are under 0.12 eV/Å and the next step promises under 0.03 eV, or once they are under 0.35 eV/Å and two steps have gained under 0.03 eV.", "check_against_measurements": {"summary": "This method failed its comparison with measurements on such contacts. Against 47 published barriers of cleanly laid contacts on III–V crystals, nearly all pure metals and two on an antimony-covered face, it was 0.30 eV off (root mean square), and 0.19 eV too low on average. The difference between two contacts on one crystal was 0.22 eV off, which is worse than the 0.17 eV of predicting none, though the difference between two semiconductors under one metal did beat that. These compounds, the ordered alloys and interface energies are unchecked. So these values are this method's, and aren't known to be a real contact's.", "properties": {}}, "notes": ["with one cell, the barrier is that of the arrangement found, and another search could give a different one", "every interface is clean and at 0 K; the search lets the outer 3 to 4 Å of each crystal mix, which for a reactive metal can take up most or all of the contact, as that may be only 11 Å thick", "the search is short and can miss the lowest arrangement, and the barriers have no image lowering or band bending", "the k-mesh is shifted to leave out the zone's centre, so states at a band's very edge aren't sampled; a negative barrier means that the Fermi level lies in the band, and its size is rough", "VASP supplied the band edges' small steps from the k-mesh to the true extrema, and the spin–orbit shift", "the two mixed elements' chemical potentials differ as the energies of formation of InP and AlP do, or as nearly as the contact allows", "InAlP₂ is an ordered crystal, which stands for the alloy with equal parts"], "caution": "Some of these results are doubtful; see the notes after them.", "electron_barrier_eV": 0.87, "hole_barrier_eV": 1.36, "hse06_band_gap_eV": 2.23, "interface_energy_J_per_m2": 0.33, "interface_energy_with_no_reservoir_J_per_m2": 0.69, "values_are": "means over the cells", "cells_without_a_result": 0, "barrier_standard_error_eV": 0.34, "barrier_standard_error_is": "from the difference between a cell's two interfaces", "chemical_potentials_against_the_elements_eV": {"In": -0.36, "Al": -1.1, "P": -0.36, "Nb": -0.04, "Cr": -0.02}, "cells": [{"contact_face": "(110)", "contact_strains_percent": [0.8, 0.5], "area_angstrom2": 68.5, "formula": "Al17Cr43In18Nb25P43", "electron_barrier_eV": 0.87, "hole_barrier_eV": 1.36, "interface_energy_J_per_m2": 0.33, "rough_electron_barriers_at_the_semiconductors_upper_and_lower_faces_from_the_field_in_its_middle_eV": [0.53, 1.21], "depth_of_the_deepest_atom_whose_bonding_differs_from_the_bulks_angstrom": 3.9, "k_mesh": [4, 4, 1], "largest_force_eV_per_angstrom": 0.1, "relaxation_settled": true, "thickest_mixed_layer_angstrom": 1.2, "contact_atoms": 68, "contact_atoms_over_3.6_angstrom_from_the_semiconductors": 42, "structure_from_the_learned_potential": {"lattice_angstrom": [[4.012, 5.692, 0.0], [-8.024, 5.692, 0.0], [-2.655, 1.6, 39.125]], "species": ["Cr", "Cr", "Nb", "Cr", "Cr", "Nb", "Nb", "Nb", "Cr", "Cr", "Cr", "Cr", "Nb", "Cr", "Cr", "Nb", "Nb", "Nb", "Cr", "Cr", "P", "P", "P", "Al", "Nb", "P", "P", "P", "Al", "In", "In", "P", "P", "In", "P", "Al", "P", "Al", "P", "Al", "P", "In", "In", "In", "P", "P", "P", "Al", "P", "Al", "P", "Al", "P", "In", "In", "In", "P", "P", "P", "Al", "P", "Al", "P", "Al", "P", "In", "In", "In", "P", "P", "P", "Al", "P", "Al", "P", "Al", "P", "P", "P", "P", "In", "In", "In", "P", "Al", "Al", "P", "P", "Al", "In", "In", "P", "In", "P", "P", "P", "P", "P", "Cr", "Cr", "Cr", "Nb", "Nb", "Nb", "Nb", "P", "Cr", "Cr", "Cr", "Cr", "Nb", "Nb", "Nb", "Cr", "Cr", "Nb", "Cr", "Cr", "Cr", "Cr", "Cr", "Cr", "Nb", "Nb", "Nb", "Nb", "Cr", "Cr", "Cr", "Cr", "Cr", "Cr", "Cr", "Cr", "Nb", "Nb", "Nb", "Nb", "Cr", "Cr", "Cr", "Cr", "Cr", "Cr", "Cr", "Cr"], "cartesian_positions_angstrom": [[0.146, 3.05, -14.943], [-5.856, 7.305, -14.935], [2.68, 4.493, -14.935], [-1.84, 4.501, -14.884], [-3.821, 5.906, -14.876], [-2.307, 10.193, -14.85], [1.658, 7.342, -14.846], [-1.312, 7.351, -14.792], [-3.801, 8.048, -13.815], [0.158, 5.251, -13.772], [-3.848, 3.755, -13.731], [0.176, 0.934, -13.704], [1.685, 3.05, -12.593], [2.148, 5.954, -12.524], [-3.77, 10.233, -12.478], [-1.407, 3.076, -12.436], [-5.28, 5.906, -12.382], [-2.285, 5.984, -12.356], [-1.716, 8.815, -12.284], [0.221, 7.403, -12.114], [-3.942, 8.11, -11.587], [0.234, 4.813, -11.546], [-3.698, 4.085, -11.461], [0.287, 1.05, -11.212], [2.765, 4.555, -10.41], [-1.6, 7.4, -10.315], [2.097, 7.172, -10.3], [-5.675, 7.585, -10.272], [0.101, 5.997, -9.568], [-1.938, 8.664, -8.005], [-2.163, 2.955, -7.992], [-3.964, 10.217, -8.101], [-4.029, 4.59, -8.092], [-5.892, 8.647, -7.826], [-0.007, 4.35, -7.916], [-4.012, 5.692, -6.018], [-2.006, 6.986, -6.018], [-8.024, 5.692, -6.018], [-6.018, 6.986, -6.018], [0.0, 5.692, -6.018], [2.006, 6.986, -6.018], [-2.006, 8.538, -4.012], [2.006, 2.846, -4.012], [-2.006, 2.846, -4.012], [-4.012, 4.398, -4.012], [-4.012, 10.09, -4.012], [0.0, 4.398, -4.012], [-4.012, 5.692, -2.006], [-2.006, 6.986, -2.006], [-8.024, 5.692, -2.006], [-6.018, 6.986, -2.006], [0.0, 5.692, -2.006], [2.006, 6.986, -2.006], [-2.006, 8.538, 0.0], [2.006, 2.846, 0.0], [-2.006, 2.846, 0.0], [-4.012, 4.398, 0.0], [-4.012, 10.09, 0.0], [0.0, 4.398, 0.0], [-4.012, 5.692, 2.006], [-2.006, 6.986, 2.006], [-8.024, 5.692, 2.006], [-6.018, 6.986, 2.006], [0.0, 5.692, 2.006], [2.006, 6.986, 2.006], [-2.006, 8.538, 4.012], [2.006, 2.846, 4.012], [-2.006, 2.846, 4.012], [-4.012, 4.398, 4.012], [-4.012, 10.09, 4.012], [0.0, 4.398, 4.012], [-4.012, 5.692, 6.018], [-2.006, 6.986, 6.018], [-8.024, 5.692, 6.018], [-6.018, 6.986, 6.018], [0.0, 5.692, 6.018], [2.006, 6.986, 6.018], [-4.012, 4.393, 8.038], [0.006, 4.432, 8.073], [-4.029, 10.097, 8.074], [-2.011, 8.554, 7.977], [-1.997, 2.856, 7.985], [-6.042, 8.556, 8.003], [-1.993, 6.902, 9.928], [-4.055, 5.7, 10.028], [-4.09, 11.456, 10.041], [-6.059, 6.974, 9.997], [1.968, 7.093, 10.063], [0.057, 5.622, 10.181], [-1.63, 3.465, 11.593], [-1.871, 8.628, 11.714], [-3.952, 4.748, 12.266], [-5.753, 8.105, 12.234], [-4.296, 10.546, 12.298], [0.589, 4.5, 12.373], [-6.557, 5.063, 13.594], [-2.324, 6.848, 13.652], [-2.518, 2.175, 13.672], [-4.579, 6.109, 14.125], [-2.534, 4.591, 14.306], [-0.433, 3.266, 14.335], [0.001, 6.011, 14.426], [-0.908, 8.916, 14.432], [3.152, 6.118, 14.499], [-3.971, 8.808, 14.488], [-6.52, 7.606, 14.864], [1.594, 4.051, 15.622], [-6.485, 5.419, 15.799], [-2.485, 6.742, 15.856], [-2.441, 2.552, 15.857], [-3.997, 4.684, 16.823], [-0.96, 4.664, 16.869], [-4.964, 7.523, 16.923], [-2.46, 8.937, 16.927], [1.543, 6.093, 16.928], [0.022, 1.858, 16.963], [-4.484, 10.356, 16.932], [-0.465, 7.517, 16.942], [1.546, 3.978, 18.149], [-2.477, 6.798, 18.176], [-2.48, 2.549, 18.185], [-6.491, 5.385, 18.174], [-3.982, 8.94, 19.369], [0.03, 6.089, 19.356], [3.047, 6.099, 19.372], [-0.967, 8.956, 19.352], [-0.452, 3.264, 19.356], [-4.484, 6.092, 19.356], [-2.479, 4.676, 19.34], [-6.475, 7.534, 19.371], [-2.474, 2.545, 20.564], [-6.487, 5.386, 20.588], [-2.475, 6.808, 20.577], [1.548, 3.971, 20.599], [0.036, 1.824, 21.795], [-3.992, 4.668, 21.792], [-0.97, 4.672, 21.774], [-4.972, 7.531, 21.812], [-0.473, 7.528, 21.792], [-4.47, 10.362, 21.819], [-2.478, 8.941, 21.816], [1.547, 6.102, 21.794], [-2.483, 6.807, 22.989], [1.548, 3.962, 23.004], [-6.487, 5.388, 23.008], [-2.485, 2.526, 22.981]]}, "structure_relaxed_in_r2scan": {"lattice_angstrom": [[4.012, 5.692, 0.0], [-8.024, 5.692, 0.0], [-2.612, 1.611, 39.121]], "species": ["Cr", "Cr", "Nb", "Cr", "Cr", "Nb", "Nb", "Nb", "Cr", "Cr", "Cr", "Cr", "Nb", "Cr", "Cr", "Nb", "Nb", "Nb", "Cr", "Cr", "P", "P", "P", "Al", "Nb", "P", "P", "P", "Al", "In", "In", "P", "P", "In", "P", "Al", "P", "Al", "P", "Al", "P", "In", "In", "In", "P", "P", "P", "Al", "P", "Al", "P", "Al", "P", "In", "In", "In", "P", "P", "P", "Al", "P", "Al", "P", "Al", "P", "In", "In", "In", "P", "P", "P", "Al", "P", "Al", "P", "Al", "P", "P", "P", "P", "In", "In", "In", "P", "Al", "Al", "P", "P", "Al", "In", "In", "P", "In", "P", "P", "P", "P", "P", "Cr", "Cr", "Cr", "Nb", "Nb", "Nb", "Nb", "P", "Cr", "Cr", "Cr", "Cr", "Nb", "Nb", "Nb", "Cr", "Cr", "Nb", "Cr", "Cr", "Cr", "Cr", "Cr", "Cr", "Nb", "Nb", "Nb", "Nb", "Cr", "Cr", "Cr", "Cr", "Cr", "Cr", "Cr", "Cr", "Nb", "Nb", "Nb", "Nb", "Cr", "Cr", "Cr", "Cr", "Cr", "Cr", "Cr", "Cr"], "cartesian_positions_angstrom": [[0.105, 3.039, -14.951], [-5.931, 7.301, -14.932], [2.649, 4.513, -14.964], [-1.849, 4.508, -14.886], [-3.861, 5.932, -14.858], [-2.363, 10.173, -14.848], [1.61, 7.342, -14.879], [-1.346, 7.36, -14.793], [-3.806, 8.042, -13.87], [0.094, 5.27, -13.816], [-3.883, 3.713, -13.774], [0.117, 0.901, -13.694], [1.688, 3.048, -12.653], [2.13, 5.982, -12.559], [-3.831, 10.217, -12.444], [-1.441, 3.072, -12.477], [-5.296, 5.867, -12.46], [-2.305, 6.017, -12.341], [-1.758, 8.83, -12.204], [0.225, 7.401, -12.056], [-3.942, 8.068, -11.613], [0.229, 4.787, -11.569], [-3.699, 4.09, -11.495], [0.29, 1.021, -11.198], [2.729, 4.56, -10.414], [-1.62, 7.345, -10.261], [2.106, 7.172, -10.277], [-5.717, 7.597, -10.296], [0.122, 5.969, -9.593], [-1.924, 8.675, -7.996], [-2.139, 2.974, -7.986], [-3.957, 10.217, -8.097], [-4.018, 4.603, -8.108], [-5.877, 8.63, -7.836], [0.019, 4.352, -7.909], [-4.012, 5.692, -6.018], [-2.006, 6.986, -6.018], [-8.024, 5.692, -6.018], [-6.018, 6.986, -6.018], [0.0, 5.692, -6.018], [2.006, 6.986, -6.018], [-2.006, 8.538, -4.012], [2.006, 2.846, -4.012], [-2.006, 2.846, -4.012], [-4.012, 4.398, -4.012], [-4.012, 10.09, -4.012], [0.0, 4.398, -4.012], [-4.012, 5.692, -2.006], [-2.006, 6.986, -2.006], [-8.024, 5.692, -2.006], [-6.018, 6.986, -2.006], [0.0, 5.692, -2.006], [2.006, 6.986, -2.006], [-2.006, 8.538, 0.0], [2.006, 2.846, 0.0], [-2.006, 2.846, 0.0], [-4.012, 4.398, 0.0], [-4.012, 10.09, 0.0], [0.0, 4.398, 0.0], [-4.012, 5.692, 2.006], [-2.006, 6.986, 2.006], [-8.024, 5.692, 2.006], [-6.018, 6.986, 2.006], [0.0, 5.692, 2.006], [2.006, 6.986, 2.006], [-2.006, 8.538, 4.012], [2.006, 2.846, 4.012], [-2.006, 2.846, 4.012], [-4.012, 4.398, 4.012], [-4.012, 10.09, 4.012], [0.0, 4.398, 4.012], [-4.012, 5.692, 6.018], [-2.006, 6.986, 6.018], [-8.024, 5.692, 6.018], [-6.018, 6.986, 6.018], [0.0, 5.692, 6.018], [2.006, 6.986, 6.018], [-4.014, 4.392, 8.04], [0.014, 4.441, 8.073], [-4.02, 10.086, 8.063], [-2.006, 8.534, 7.996], [-1.988, 2.866, 7.982], [-6.039, 8.552, 8.014], [-1.999, 6.9, 9.962], [-4.055, 5.683, 10.048], [-4.064, 11.432, 10.053], [-6.048, 6.965, 10.003], [1.998, 7.08, 10.036], [0.069, 5.651, 10.181], [-1.73, 3.413, 11.593], [-1.997, 8.682, 11.726], [-3.982, 4.709, 12.261], [-5.818, 8.119, 12.242], [-4.302, 10.542, 12.327], [0.496, 4.479, 12.297], [-6.556, 5.134, 13.639], [-2.309, 6.866, 13.651], [-2.516, 2.148, 13.701], [-4.562, 6.156, 14.095], [-2.54, 4.599, 14.273], [-0.412, 3.292, 14.331], [0.011, 5.943, 14.426], [-0.884, 8.976, 14.442], [3.185, 6.143, 14.55], [-3.973, 8.837, 14.487], [-6.498, 7.587, 14.834], [1.598, 4.019, 15.602], [-6.442, 5.406, 15.865], [-2.472, 6.776, 15.876], [-2.437, 2.571, 15.887], [-3.952, 4.701, 16.827], [-0.947, 4.666, 16.858], [-4.963, 7.506, 16.929], [-2.474, 8.956, 16.922], [1.55, 6.072, 16.925], [0.033, 1.857, 16.97], [-4.528, 10.352, 16.949], [-0.437, 7.524, 16.929], [1.542, 3.972, 18.151], [-2.454, 6.809, 18.147], [-2.476, 2.562, 18.161], [-6.49, 5.388, 18.135], [-3.971, 8.949, 19.372], [0.037, 6.097, 19.327], [3.051, 6.113, 19.375], [-0.958, 8.985, 19.328], [-0.429, 3.27, 19.353], [-4.485, 6.123, 19.364], [-2.476, 4.696, 19.342], [-6.464, 7.551, 19.377], [-2.466, 2.571, 20.528], [-6.482, 5.412, 20.586], [-2.464, 6.821, 20.563], [1.555, 3.995, 20.618], [0.036, 1.85, 21.812], [-3.993, 4.695, 21.791], [-0.974, 4.692, 21.765], [-4.976, 7.558, 21.841], [-0.48, 7.554, 21.761], [-4.457, 10.387, 21.807], [-2.478, 8.98, 21.799], [1.552, 6.131, 21.775], [-2.466, 6.828, 22.978], [1.537, 3.993, 23.021], [-6.478, 5.433, 23.043], [-2.494, 2.545, 22.971]]}}], "notes_on_the_results": {"notes": ["in cell 1 the two interfaces together are rich in the semiconductor's anions, as the search could choose among a face's endings and add atoms; a real contact with fewer to draw on could have another barrier", "the search could add or remove atoms at the chemical potentials given, as if from a reservoir, and the interface energy includes what that gained; had the two crystals been their only source, with pure elements left over or the alloy's proportions shifted, the same cells would give 0.69 J/m², or less if those elements reacted in turn"]}, "run_times": ["structure search with the learned potential PET-MAD (146 atoms): 675 s on 16 vCPUs (AMD EPYC).", "r²SCAN relaxation in our DFT code (146 atoms): 189 s on 16 vCPUs (AMD EPYC).", "r²SCAN single point in our DFT code (146 atoms): 828 s on 16 vCPUs (AMD EPYC)."]}